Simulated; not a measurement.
{"formula": "Sr2HgO2Br2", "space_group": "C2/m", "property": "refractive index and optical absorption", "method": {"name": "r²SCAN by independent particles, moved to HSE06's gap, without excitons, local fields, phonons or spin–orbit coupling", "program": "dft", "known_error": "In our tests on 54 crystals with direct gaps over 1.2 eV, it missed the refractive index measured below the gap by 3% on average, while Abbe numbers were about a quarter too high, and absorption near the edge was often only half the measured."}, "notes": ["If p, d or f levels of Hg form a band edge, spin–orbit coupling mixes them, which can shrink the spread between polarisations.", "Coordinates of k are in the reciprocal axes of the conventional cell.", "The remaining notes are on the crystal's structure and ground state.", "The gap in r²SCAN is typically 20 to 30% too narrow, by our tests."], "caution": "Some of these results are doubtful; see the notes after them.", "values": {"refractive_index_at_long_wavelengths": 1.91, "electronic_permittivity": 3.64, "refractive_index_at_589_nm": 1.95, "refractive_index_at_589_nm_by_polarisation": {"along b": 1.91, "perpendicular to the ab plane": 1.93, "along a": 2.0}, "birefringence_at_long_wavelengths": 0.082, "birefringence_at_589_nm": 0.09, "abbe_number": 32, "onset_of_direct_absorption_at_1_per_μm_eV": 4.93, "onset_above_band_gap_eV": 0.34, "onset_of_direct_absorption_at_10_per_μm_eV": 5.39, "direct_absorption_at_589_nm_per_μm": 0, "efficiency_of_an_ideal_solar_cell_0.5_μm_thick_by_direct_absorption_percent": 0.0}, "structure": {"cell": {"a": 11.963, "b": 4.047, "c": 8.116, "beta": 122.84}, "sites": [["Sr", "4i", 0.1918, 0, 0.7652], ["Hg", "2a", 0, 0, 0], ["O", "4i", 0.1872, 0, 0.0669], ["Br", "4i", 0.4196, 0, 0.6265]], "relaxed_in": "r²SCAN", "starting_structure": "a calculated one from the Alexandria database"}, "ground_state": {"method": "r²SCAN", "program": "dft", "energy_above_hull_meV_per_atom": 0, "magnetic_order": "none"}, "notes_on_the_results": {"notes": ["Every transition is moved up by 0.79 eV, which makes the least direct gap 4.92 eV, as in HSE06. The band gap in HSE06 is 4.59 eV, and without phonons nothing is absorbed between the two.", "The transition across r²SCAN's least direct gap, at a point near k = (0.09, 0, −0.09), is allowed: its Kane energy 2|p|²/m is 1.46 eV, as a mean over polarisations.", "Some polarisation reaches 1 per μm at 4.92 eV, and at 5.16 eV all of them do, a spread of 0.24 eV. The first polarisation lies at 19° from c and the last at 51° from a, 89° apart.", "Up to 12 eV, the mean ε₂, smoothed by 0.1 eV, has peaks of 7.7 at 7.5 eV and 5.5 at 8.8 eV.", "Spin–orbit coupling, which is left out, narrows the least direct gap by 0.07 eV, and may move the onsets by as much.", "The onsets share the error of HSE06's gap. In our tests on crystals other than halides to which it gave 4 to 6 eV, HSE06 missed 14 measured band gaps by 0.4 eV on average, nearly always too narrow, and 28 edges of absorption by as much, either way."]}, "run_times": {"this_property": ["HSE06 single point with band energies (7 atoms, 36 k-points, bands at 5 k-points): 11 s on 16 vCPUs (Intel Xeon).", "r²SCAN single point with independent-particle optics (7 atoms, 108 k-points, 75 bands, k·p interpolation between the k-points): 56 s on 4 vCPUs (Intel Xeon).", "r²SCAN single point with independent-particle optics (7 atoms, 108 k-points, 1 k-point for the optics, 27 empty bands): 18 s on 4 vCPUs (Intel Xeon).", "Together these used 7.9 vCPU-minutes."]}}